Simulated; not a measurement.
{"formula": "LiTa3O8", "space_group": "C2/c", "property": "point defect", "of": {"defect": "C on O's site", "site": ["O", "8f", 0.1167, 0.1969, 0.6048]}, "method": {"name": "r²SCAN supercell at one k-point, searched from several starting structures in PBEsol, relaxed in VASP, given its energies by single points in our DFT code, corrected for its size, and set against HSE06's band edges", "program": "VASP 6.6.1 for the supercells' structures, with our DFT code for their energies, our DFT code for the band edges and the permittivity, and pydefect 0.10.1 for the correction", "known_error": "Twenty-four acceptors' levels were 0.26 eV from measured ones on average, and mostly too deep; formation energies were 0.5 eV off for Schottky and Frenkel pairs, nearly all in halides, and a like calculation of neutral oxygen vacancies was 0.8 eV off. All those tests but the oxygen vacancies' had VASP's energies for the supercells, and not our DFT code's. The cells weren't relaxed again in our DFT code, which would usually change the energies only slightly. A capture's relaxation and emission peak are more sensitive to that."}, "notes": ["No charge more positive than +4 was calculated, though it may reach one, so a level may be missing, and the formation energy too high. Only the nearest neighbours are listed, so longer bonds may be left out. In such a compound of Ta, HSE06's gap may be too wide as well as too narrow, and the levels' depths err with it. The edges' error also passes into the formation energies of charged states, and of those with a shallow or localised carrier.", "The remaining notes are on the crystal's structure and ground state.", "In a wide-gap oxide of Ti, V, Nb, Ta, Mo or W, the gap in r²SCAN is typically 0 to 15% below the measured edge of absorption, by our tests."], "caution": "The crystal's structure or ground state is in some doubt; see the notes after the results.", "structure": {"cell": {"a": 9.429, "b": 11.566, "c": 5.045, "beta": 90.94}, "sites": [["Li", "4e", 0, 0.1572, 0.25], ["Ta", "4e", 0, 0.6692, 0.25], ["Ta", "8f", 0.2406, 0.0868, 0.7463], ["O", "8f", 0.1166, 0.3219, 0.0754], ["O", "8f", 0.1167, 0.1969, 0.6048], ["O", "8f", 0.1325, 0.4365, 0.5817], ["O", "8f", 0.1461, 0.0491, 0.064]], "relaxed_in": "r²SCAN", "starting_structure": "a measured one from the Crystallography Open Database"}, "values": {"host_band_gap_eV": 4.94, "stable_charges": [4, 2, -2], "further_charges_may_be_stable": true, "transition_levels": [{"charges": "+4/+2", "above_valence_band_eV": 2.91, "below_conduction_band_eV": 2.03}, {"charges": "+2/-2", "above_valence_band_eV": 3.17, "below_conduction_band_eV": 1.77}], "formation_energy_with_fermi_level_at_valence_band_top_eV": {"+4": -7.6, "+3": -4.27, "+2": -1.78, "+1": 1.56, "0": 4.91, "-1": 7.94, "-2": 10.9}, "formation_energy_with_fermi_level_in_mid_gap_eV": null, "growth_for_these_energies": {"favours_the_defect": "most", "chemical_potentials_from_elements_at_0_K_eV": {"C": 0.0, "O": -3.8}, "in_equilibrium_with": ["elemental C", "solid LiTaO₃ from the Materials Project", "solid TaC from the Materials Project"]}}, "ground_state": {"method": "r²SCAN", "program": "our DFT code", "energy_above_hull_meV_per_atom": 0, "magnetic_order": "none"}, "notes_on_the_results": {"notes": ["Charges from +4 to −2 were calculated, in a supercell of 96 atoms whose images lie 10.1 Å apart. There, at one mean-value k-point, away from Γ, VASP relaxed 23 defect structures with PBEsol, and then, with r²SCAN, the best at each charge that the defect held. A relaxation stops, often at its first step in the second functional, once it is predicted to gain under 4 meV more in the first or 8 meV in the second, and that gain is counted. One that runs out of steps may have up to 50 meV left. The size correction (after Kumagai and Oba) uses a static permittivity of 24 to 30 by axis. Of three sites it is on the one that is lowest at a charge of −2, by 0.31 and 0.47 eV in PBEsol. Its other charges were started only there, and on another site its levels may differ. Of the four sites that O has, only three were calculated.", "Aligned by the mean electrostatic potential, HSE06's valence-band top lies 0.70 eV below r²SCAN's, and its conduction-band bottom 0.33 eV above r²SCAN's, whose gap is 3.91 eV with the supercell's settings. These values leave out spin–orbit coupling, which narrows the ground state's gap by 0.03 eV. Unless it is said below, a deep level stays put while those edges move, so its depth changes by that edge's shift.", "The formation energies and levels are from single points in our DFT code with r²SCAN, at the same k-point, on the structures that VASP relaxed: the perfect cell's and the defect's at charges of +4, +3, +2, +1, 0, −1 and −2. The elements' energies are our DFT code's too, as the chemical potentials are. The structures, the spins, the orbitals that decide which states count and the relaxation that follows a capture are VASP's. So are r²SCAN's own gap and band edges above, and the energy by which the perfect crystal traps a carrier, which therefore compares only roughly with the energies here.", "The level (+4/+2) takes more than one electron at once (negative U), and there the charge +3 lies 0.42 eV higher. The level (+2/−2) takes more than one electron at once (negative U), and there the charge +1 lies 0.17 eV higher, 0 lies 0.35 eV higher and −1 lies 0.21 eV higher.", "At a charge of −2, it has 2 Ta at 1.92 Å and 1 Li at 2.22 Å, where O had 2 Ta at 1.86 to 2.04 Å and 1 Li at 2.14 Å, and lies 0.5 Å off the site. At a charge of +2, it has 1 O at 1.28 Å and 1 Ta at 2.11 Å, where O had 2 Ta at 1.86 to 2.04 Å and 1 Li at 2.14 Å (of which 1 Li is now 3.59 Å away and 1 Ta is now 2.24 Å away), and lies 1.2 Å off the site. At a charge of +4, it has 2 O at 1.27 to 1.33 Å, where O had 2 Ta at 1.86 to 2.04 Å and 1 Li at 2.14 Å (of which 1 Li is now 3.42 Å away and 2 Ta are now 2.18 to 2.79 Å away), and lies 1.6 Å off the site.", "At a charge of 0 it or the atoms near it can rearrange, but the best such structure that was found misses being stable by 0.35 eV where it comes nearest: it has 1 O at 1.46 Å and 2 Ta at 1.99 to 2.02 Å, where O had 2 Ta at 1.86 to 2.04 Å and 1 Li at 2.14 Å (of which 1 Li is now 2.34 Å away), and lies 0.8 Å off the site.", "O₂ is taken as no richer than at 1000 K and 1 bar, and all else is at 0 K. With the Fermi level less than 1.90 eV above the valence-band top its energy is below zero, so it would form until it had pushed the Fermi level back.", "With two or more holes, this defect may have a lower structure than the search found, since the atoms around it can then bond or move in more ways than were tried. So the values that this is likeliest to change aren't given, and the others are for the structures that were found.", "The remaining notes are on the crystal's structure and ground state.", "The crystal's relaxation moved far from the starting structure."]}, "run_times": {"this_property": ["Our DFT code, r²SCAN single point (24 atoms, 36 k-points): 11 s on 4 vCPUs (AMD EPYC).", "Our DFT code, HSE06 single point with band energies (24 atoms, 24 k-points, bands at 3 k-points): 90 s on 16 vCPUs (AMD EPYC).", "Our DFT code, r²SCAN single point with band energies (24 atoms, 90 k-points, bands at 4 k-points): 9 s on 16 vCPUs (AMD EPYC).", "Our DFT code, r²SCAN DFPT Γ-point phonons, permittivity and Born charges with their ground state (24 atoms, 36 k-points, further k-points of its own for the field's response): 46 s on 16 vCPUs (AMD EPYC).", "pydefect, finite-size charge corrections, 30 runs: 2 to 3 s each on 4 vCPUs, summing to 65 s.", "Our DFT code, r²SCAN single point, 8 runs (96 atoms, 1 k-point): from 30 s (charged cell) to 2.1 min (spin-polarised, charged cell) on 4 vCPUs (Intel Xeon), summing to 10 min.", "Its runs, timed or not, include those on the perfect crystal, and any on an element, but not those behind its hull of competing phases."]}}